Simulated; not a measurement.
{"formula": "NaAuS", "space_group": "Ccce", "property": "electric field gradients and quadrupole couplings", "method": {"name": "r²SCAN", "program": "dft", "known_error": "These runs use's own PAW data, which differ from the ground state's."}, "notes": ["The gradients are for atoms at rest. Vzz is the tensor's principal value of largest size. A coupling is the size of eQVzz/h, for the isotope's tabulated quadrupole moment Q (Stone, IAEA, INDC(NDS)-0833, 2021). A site's number counts its element's sites in the structure's order.", "Spin–orbit coupling is left out, which can move the gradients at and beside Au. In our tests it moved some heavy elements' by next to nothing, and Bi's in Bi₂Se₃ by over half.", "The remaining notes are on the crystal's structure and ground state.", "The gap in r²SCAN is typically 20 to 30% too narrow, by our tests."], "values": {"sites": {"Na1": {"Vzz_1e21_V_per_m2": 0.4, "asymmetry": 0.46, "isotope": "23Na", "quadrupole_coupling_size_MHz": 0.996, "highest_NQR_line_MHz": 0.516}, "Na2": {"Vzz_1e21_V_per_m2": -0.36, "asymmetry": 0.37, "isotope": "23Na", "quadrupole_coupling_size_MHz": 0.899, "highest_NQR_line_MHz": 0.46}, "Na3": {"Vzz_1e21_V_per_m2": 0.29, "asymmetry": 0.61, "isotope": "23Na", "quadrupole_coupling_size_MHz": 0.736, "highest_NQR_line_MHz": 0.39}, "Au1": {"Vzz_1e21_V_per_m2": -54.3, "asymmetry": 0.17, "Vzz_axis": "towards a neighbouring S", "isotope": "197Au", "quadrupole_coupling_size_MHz": 718, "highest_NQR_line_MHz": 361}, "Au2": {"Vzz_1e21_V_per_m2": -51.4, "asymmetry": 0.01, "Vzz_axis": "towards a neighbouring S", "isotope": "197Au", "quadrupole_coupling_size_MHz": 680, "highest_NQR_line_MHz": 340}, "Au3": {"Vzz_1e21_V_per_m2": -53.5, "asymmetry": 0.08, "Vzz_axis": "towards a neighbouring S", "isotope": "197Au", "quadrupole_coupling_size_MHz": 708, "highest_NQR_line_MHz": 354}, "S1": {"Vzz_1e21_V_per_m2": -9.46, "asymmetry": 0.7, "isotope": "33S", "quadrupole_coupling_size_MHz": 15.9, "highest_NQR_line_MHz": 8.56}, "S2": {"Vzz_1e21_V_per_m2": -10.5, "asymmetry": 0.68, "isotope": "33S", "quadrupole_coupling_size_MHz": 17.7, "highest_NQR_line_MHz": 9.51}}}, "structure": {"origin_choice": 2, "cell": {"a": 14.696, "b": 21.18, "c": 7.095}, "sites": [["Na", "8e", 0.247, 0.25, 0.25], ["Na", "8f", 0, 0.1369, 0.25], ["Na", "16i", 0.188, 0.065, 0.0859], ["Au", "8d", 0, 0, 0], ["Au", "8g", 0, 0.25, 0.5291], ["Au", "16i", 0.1223, 0.1268, 0.7199], ["S", "16i", 0.1293, 0.0607, 0.4609], ["S", "16i", 0.1295, 0.1878, 0.9912]], "relaxed_in": "r²SCAN", "starting_structure": "a calculated one from the Materials Project"}, "ground_state": {"method": "r²SCAN", "program": "dft", "energy_above_hull_meV_per_atom": 0, "magnetic_order": "none"}, "notes_on_the_results": {"notes": ["By Löwdin's projections in the DFT code, Au1's d orbitals hold 9.70 electrons, and dxy + dx²−y² − (dxz + dyz)/2 − dz² is +0.25, with z along the axis of Vzz; Au2's d orbitals hold 9.69 electrons, and dxy + dx²−y² − (dxz + dyz)/2 − dz² is +0.24, with z along the axis of Vzz; Au3's d orbitals hold 9.69 electrons, and dxy + dx²−y² − (dxz + dyz)/2 − dz² is +0.25, with z along the axis of Vzz. These counts move charge from anions to cations, so they compare only between sites with like neighbours, and to about 0.03 electron. A positive imbalance makes Vzz more positive, but uneven p orbitals, which aren't counted, often outweigh it.", "The gradient at Au1, Au2 and Au3 is less sure than the known error says. Those of linear gold(I) were 11 to 38% too small, and those of square-planar gold(III) up to 1.9 mm/s off, most of all where the measured one is near zero."]}, "run_times": {"this_property": ["r²SCAN single point with electric field gradients (48 atoms, 40 k-points): 1.9 min on 4 vCPUs (Intel Xeon).", "r²SCAN single point (48 atoms, 40 k-points): 88 s on 16 vCPUs (Intel Xeon).", "Together these used 31 vCPU-minutes."]}}